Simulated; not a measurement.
{"formula": "FrS2AtO8", "space_group": "C2/m", "property": "spin–orbit splittings at the band edges", "method": {"name": "r²SCAN with spin–orbit coupling", "program": "dft", "known_error": "In our tests on 11 semiconductors with no atom heavier than tellurium, r²SCAN's split-off energies were typically 5% under the measured ones (in Carrier and Wei, arXiv:cond-mat/0403409), while its gaps are usually too narrow, and its spin splittings have had only one test against measurement (Sakano et al., arXiv:1205.3005)."}, "notes": ["The bands, and so the gap, were made self-consistent with spin–orbit coupling, with no atom moved.", "The crystal has an inversion, which with time reversal keeps every level twofold, so no band's spins are split.", "Coordinates of k are in the reciprocal axes of the conventional cell.", "The remaining notes are on the crystal's structure and ground state.", "Nearly all the compounds of At and Fr from which the hull is built are copies of like elements' compounds, so a missing competing phase is likelier than usual.", "Spin–orbit coupling, left out unless a result names it, is strong in At. In our r²SCAN tests it raised four astatides' formation energies by 0.2 eV per At atom, lowered KAtF₄'s by as much, and narrowed the astatides' gaps by up to 0.9 eV.", "The gap in r²SCAN is typically 20 to 30% too narrow, by our tests."], "structure": {"cell": {"a": 10.066, "b": 5.345, "c": 9.52, "beta": 112.4}, "sites": [["Fr", "2a", 0, 0, 0], ["S", "4i", 0.4049, 0, 0.2666], ["At", "2c", 0, 0, 0.5], ["O", "4i", 0.2915, 0, 0.3237], ["O", "4i", 0.3627, 0, 0.1033], ["O", "8j", 0.0056, 0.2753, 0.3287]], "relaxed_in": "r²SCAN", "starting_structure": "a guess, made by putting other elements into another crystal's structure, with its cell estimated from like compounds, by learned potentials and a fit to DFT's volumes"}, "values": {"r²SCAN_gap_without_the_coupling_eV": 3.01, "r²SCAN_gap_with_the_coupling_eV": 3.01, "valence_top_at": "near k = (0.01, 0.57, 0)", "conduction_bottom_at": "zone-boundary point k = (0, 0, 0.5)", "valence_spin_splitting_meV": 0, "valence_spin_splitting_coefficient_α_eV_Å": 0, "conduction_spin_splitting_meV": 0, "conduction_spin_splitting_coefficient_α_eV_Å": 0}, "ground_state": {"method": "r²SCAN", "program": "dft", "energy_above_hull_meV_per_atom": 0, "magnetic_order": "none"}, "notes_on_the_results": {"notes": ["Without the coupling, neither edge is a threefold level that lies clear of the other bands, so no split-off energy is given."]}, "run_times": {"this_property": ["r²SCAN+SOC single point with band energies (12 atoms, 50 k-points, with a search for the band edges over many further k-points): 2.2 min on 16 vCPUs (AMD EPYC)."]}}